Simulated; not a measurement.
{"formula": "Cs2UF6", "space_group": "P-3m1", "property": "refractive index and optical absorption", "method": {"name": "r²SCAN+U by independent particles, moved to HSE06's gap, without excitons, local fields, phonons or spin–orbit coupling", "program": "dft", "known_error": "We have no test on magnets, and in our tests on 54 other crystals with direct gaps over 1.2 eV, it missed the refractive index measured below the gap by 3% on average."}, "notes": ["In a magnet one shift for all transitions is crude, and those within an ion's own shell, which colour many such crystals, are missing. With uranium, spin–orbit coupling could lower the edge by anything from almost nothing to about 1.2 eV, and no value from this spectrum is corrected for that. If p, d or f levels of uranium form a band edge, spin–orbit coupling mixes them, which can brighten a weak or forbidden transition, though not one that parity forbids. r²SCAN+U misplaces the f levels of uranium, so the transitions from or to them are unreliable.", "Spin–orbit coupling, which is left out, splits a partly filled f shell, and may change the gap and this spectrum markedly.", "The onsets share the error of HSE06's gap. We have no test on such magnets, and in our tests on four magnetic dioxides of actinides HSE06 missed the measured gap by 0.3 eV on average.", "The remaining notes are on the crystal's structure and ground state.", "The ground state's moments on uranium are the spins alone, without the orbital moments that spin–orbit coupling brings. The real moments on uranium, and their order, may be quite different, or they may vanish.", "In our tests on UO₂, CeO₂ and CeF₃, the gap in r²SCAN+U was about 1 to 3 eV too narrow (against the measured gaps in Chen and Kaltsoyannis, J. Phys. Chem. C 126, 11426, 2022; Lukens et al., Chemical Science, 2023; and Itoh et al., Journal of Luminescence, 2009).", "With spin–orbit coupling a gap in r²SCAN+U is usually too narrow, so it needn't be nearer the real one than the gap without.", "r²SCAN+U can choose the wrong magnetic order, or give one to a crystal that really has none."], "caution": "The crystal's structure or ground state is in some doubt; see the notes after the results.", "structure": {"cell": {"a": 6.613, "c": 5}, "sites": [["Cs", "2d", "1/3", "2/3", 0.2998], ["U", "1a", 0, 0, 0], ["F", "6i", 0.1601, 0.8399, 0.762]], "relaxed_in": "r²SCAN+U (U = 1 eV on uranium)", "starting_structure": "a calculated one from the Alexandria database"}, "values": {"refractive_index_at_long_wavelengths": 1.53, "electronic_permittivity": 2.34, "refractive_index_at_589_nm": 1.54, "refractive_index_at_589_nm_by_polarisation": {"across c": 1.55, "along c": 1.52}, "birefringence_at_long_wavelengths": 0.022, "birefringence_at_589_nm": 0.023, "abbe_number": 72, "onset_of_direct_absorption_at_1_per_μm_eV": 6.13, "onset_above_band_gap_eV": 2.55, "onset_of_direct_absorption_at_10_per_μm_eV": 6.52, "direct_absorption_at_589_nm_per_μm": 0, "efficiency_of_an_ideal_solar_cell_0.5_μm_thick_by_direct_absorption_percent": 0.0}, "ground_state": {"method": "r²SCAN+U", "program": "dft", "energy_above_hull_meV_per_atom": 43, "magnetic_order": "ferromagnetic", "kind_of_order_is_decided_in_this_method": false}, "notes_on_the_results": {"notes": ["Every transition is moved up by 1.41 eV, which makes the least direct gap 3.59 eV, as in HSE06. That is also its band gap, to within 0.02 eV.", "The transition across r²SCAN+U's least direct gap, at L, is forbidden or nearly so: its Kane energy 2|p|²/m is under 0.01 eV. No transition at that point up to 3.0 eV higher has a mean Kane energy of 1 eV.", "Direct absorption that is under 1 per μm, but can still matter in a thick piece, begins at the least direct gap of 3.59 eV.", "The polarisations' onsets lie close together: their spread, from where one reaches 1 per μm to where all do, is 0.02 eV.", "Up to 11 eV, the mean ε₂, smoothed by 0.1 eV, has 7 peaks, of which the lowest in energy and the most prominent are 0.53 at 6.6 eV, 0.65 at 8.2 eV, 1.0 at 9.6 eV and 1.4 at 10.2 eV.", "The remaining notes are on the crystal's structure and ground state.", "The crystal lies 43 meV per atom above another structure of this formula, one built by analogy with a form of Rb₂UF₆, in space group Cmcm.", "The magnetic order is undecided, since the lowest states are too close to rank with confidence."]}, "run_times": {"this_property": ["HSE06 single point, 2 runs (9 atoms, 48 k-points, spin-polarised): 52 s to 3.6 min each on 16 vCPUs (AMD EPYC).", "PBEsol+U single point, 2 runs (9 atoms, 18 k-points, spin-polarised): 6 to 7 s each on 4 vCPUs.", "PBEsol+U search for the lowest filling of the orbitals (9 atoms, 18 k-points, spin-polarised, light settings): 2.0 min on 4 vCPUs (AMD EPYC).", "r²SCAN+U single point with independent-particle optics, 2 runs (9 atoms, 288 k-points, spin-polarised): 54 s (1 k-point for the optics, 28 empty bands) and 17 min (49 empty bands, k·p interpolation between the k-points) on 4 vCPUs (AMD EPYC).", "Together these used 2.5 vCPU-hours."]}}